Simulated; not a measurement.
{"material": "amorphous SiO₂/largely crystalline HfO₂ with an oxide layer of 75% Sc and 25% Be", "family": "dipole layers between amorphous silica and largely crystalline hafnia", "design": {"dopant": "Be", "codopant": "Sc", "share": 75}, "added_cations_1e14_per_cm2": {"Be": 1.81, "Sc": 5.44}, "method": "Learned potentials made this structure. NEP89 quenched the two films, and PET-MAD relaxed them, and then, with every mass set to 25 u, melted the middle of the stack at 5000 K, held it at 3200 K for 4.5 ps, cooled it to 1400 K in 9 ps and then to 100 K, and relaxed it. r²SCAN at 500 eV (PAW, Γ point, dipole correction) then relaxed it for up to 12 steps, towards 0.12 eV/Å. Atoms tagged 0 stayed where the potentials put them, and those tagged 2 moved as one body. The undoped stacks' and crystalline oxides' values were calculated beforehand in the DFT code, with the same PAW files. A threshold shift is the vacuum step of a blank, which is the same stack with a layer of HfO₂, less this stack's.", "check_against_measurements": "This method missed its check: for six elements, differences between mean shifts were 0.32 V off, where 0.25 was allowed and predicting no change gives 0.44. That supports a large change's direction, and not its size. The other quantities are unchecked. No measured shift was compared for Be. Measured with Sc alone, in other stacks: −0.05 V for a whole film of its oxide, with fixed charge taken out (Adachi et al., ECS Transactions 11(4), 157, 2007).", "limits": "There is no silicon channel, gate metal or fixed charge, and the layer was put at the interface by hand. The potentials have no explicit long-range electrostatics. PET-MAD's energies favour large dipoles more than r²SCAN's do, so it probably exaggerates differences between layers. The slab's free faces can set its gap. The melt's height is fixed by an assumed volume for each oxide, which the added thickness mostly repeats.", "note": "This is one small glass. Its step scatters from glass to glass by 0.6 to 1.2 V, depending on the layer, so only the mean of many is a prediction. A state's shares are as the DFT code divides it among the atoms, and another division would give other shares.", "zero_of_the_shifts": "The blank only adds HfO₂ to HfO₂, which should shift nothing, yet its vacuum step lies 0.26 ± 0.05 V from that of the stack with no layer, for an unknown cause. So the zero of these shifts is unsure by about that much, and those from the blank were mostly more negative than the measured ones. This layer's mean shift is negative from the blank and positive from the stack with no layer, so the calculation doesn't show which way it moves a threshold.", "threshold_shift_of_all_cells_V": {"mean": -0.103, "standard_error": 0.061, "cells": 128, "mean_from_the_stack_with_no_layer": 0.162}, "r2SCAN": {"vacuum_step_hafnia_less_silica_eV": -1.62, "slab_gap_eV": 3.786, "highest_filled_state_shares": {"O": 0.95, "Si": 0.0, "Hf": 0.05, "Sc": 0.0, "Be": 0.0}, "lowest_empty_state_shares": {"O": 0.48, "Si": 0.0, "Hf": 0.44, "Sc": 0.08, "Be": 0.0}, "threshold_shift_V": -0.055, "largest_force_left_eV_per_angstrom": 0.115, "dopants": {"Be": {"effective_coordination_number": 3.81, "oxygen_bond_angstrom": 1.614, "share_of_its_oxygens_on_Si": 0.0, "share_of_its_oxygens_on_Hf": 1.0}, "Sc": {"effective_coordination_number": 4.63, "oxygen_bond_angstrom": 2.061, "share_of_its_oxygens_on_Si": 0.58, "share_of_its_oxygens_on_Hf": 0.71}}, "Si_O_Si_bridges": 38, "oxygens_on_one_Si": 20, "O_O_bonds": 0}, "structure_from_the_learned_potentials": {"cell_angstrom": [10.5, 10.5, 28.0], "elements": "O O O Si O O O Si Si Si O O O O Si O O O O O O O O O O Si Si O O O Si Si O Si O O Si O O O Si Si Si O Si O O Si O O O O O O O O Si O Si O O Si Si O Si O Si Si O Si O O O Hf O O Hf O O Hf O O O Hf O O Hf Hf Hf O O Hf Hf O O O Hf Hf O O O O O O O Hf O Hf Hf Hf O O O O O O O Hf O O Hf O O Hf O Hf O O O Hf Hf O Hf O O O O O O O O Hf Hf O O O Sc O O O O Sc Sc O O Be O O Sc O Sc Be Sc", "tags": "1001110110101101100000101001101011100010000010100111001000101100001101112212211111121222211122112122221221111212122211112211211111112121122221211111111111111111111", "positions_angstrom": [[5.23, 0.918, 14.039], [8.244, 7.063, 5.066], [1.873, 1.411, 6.885], [1.561, 2.036, 13.945], [0.97, 4.854, 11.957], [2.474, 6.595, 10.085], [1.326, 9.439, 7.154], [10.07, 5.229, 12.715], [9.729, 2.6, 9.501], [7.905, 9.722, 8.361], [7.879, 0.402, 14.086], [9.821, 8.393, 6.344], [4.766, 4.894, 15.832], [9.244, 4.02, 13.335], [4.308, 3.884, 6.274], [2.763, 2.398, 15.008], [5.323, 3.458, 10.245], [9.495, 9.501, 8.691], [7.973, 9.884, 5.151], [5.726, 4.216, 5.551], [7.394, 2.097, 5.418], [3.8, 10.243, 7.379], [5.972, 7.508, 16.933], [7.485, 3.846, 7.468], [7.632, 6.001, 9.418], [7.238, 3.66, 5.855], [0.405, 1.994, 6.634], [0.458, 2.604, 10.533], [10.08, 4.534, 16.428], [1.698, 5.361, 7.621], [7.734, 6.321, 11.027], [2.68, 9.256, 8.002], [2.757, 3.829, 10.186], [2.827, 8.111, 10.717], [0.335, 2.657, 14.866], [7.784, 0.582, 7.481], [1.443, 4.853, 6.091], [3.001, 4.612, 5.58], [1.251, 0.495, 13.672], [8.394, 4.509, 5.076], [8.338, 4.94, 8.326], [3.43, 1.327, 7.275], [1.965, 6.646, 8.56], [0.536, 7.417, 8.617], [7.75, 0.502, 10.813], [4.382, 4.26, 7.878], [9.279, 4.136, 9.353], [0.031, 8.687, 7.747], [7.431, 8.528, 7.323], [2.456, 9.343, 9.651], [4.393, 8.164, 11.073], [6.564, 1.179, 11.762], [0.649, 3.451, 5.998], [0.347, 5.81, 5.287], [7.073, 10.019, 9.696], [4.195, 2.248, 6.187], [9.213, 5.822, 5.602], [9.158, 5.789, 7.229], [3.942, 5.182, 14.434], [9.852, 1.128, 5.754], [2.339, 5.062, 14.743], [0.599, 9.767, 14.472], [8.248, 0.815, 5.927], [3.086, 7.684, 7.942], [8.273, 8.459, 5.908], [10.147, 2.132, 8.03], [1.586, 3.505, 11.252], [4.072, 3.407, 9.268], [3.798, 1.894, 8.747], [6.703, 1.226, 13.402], [1.98, 8.114, 12.092], [7.434, 7.792, 11.699], [9.468, 0.872, 20.658], [5.545, 9.709, 21.359], [7.48, 4.377, 18.115], [4.271, 2.566, 22.556], [5.744, 6.029, 21.046], [3.736, 8.593, 16.566], [9.733, 7.762, 20.161], [3.23, 4.831, 18.794], [8.826, 2.285, 16.945], [10.23, 5.685, 18.957], [0.284, 2.432, 18.758], [3.164, 7.592, 22.303], [6.079, 8.755, 13.812], [1.376, 4.242, 20.863], [5.638, 2.496, 21.016], [8.098, 0.829, 22.194], [0.707, 6.238, 20.846], [6.99, 2.821, 13.63], [8.33, 0.053, 18.094], [10.208, 0.837, 17.592], [2.924, 4.245, 22.166], [3.725, 9.547, 22.751], [9.244, 3.661, 20.393], [7.549, 6.662, 20.02], [0.306, 2.44, 21.123], [6.731, 1.434, 17.467], [6.344, 7.978, 21.848], [7.193, 5.817, 22.544], [4.131, 4.149, 20.521], [6.659, 4.215, 20.639], [1.916, 5.322, 17.312], [9.058, 9.35, 22.157], [1.47, 8.187, 21.393], [8.529, 3.443, 15.123], [8.367, 8.23, 15.453], [9.533, 6.691, 15.868], [9.361, 3.908, 18.379], [8.319, 7.451, 21.718], [0.338, 9.703, 18.644], [9.467, 2.499, 22.676], [7.829, 5.338, 15.434], [1.793, 2.575, 22.728], [1.895, 6.001, 22.607], [1.448, 0.583, 21.188], [3.117, 9.534, 18.723], [7.528, 8.788, 17.404], [9.202, 5.968, 11.58], [2.968, 3.127, 17.755], [0.056, 9.679, 20.595], [4.198, 7.619, 20.645], [1.83, 0.746, 17.185], [6.416, 5.528, 16.938], [6.482, 10.386, 22.934], [1.623, 3.74, 16.181], [6.05, 9.088, 19.052], [6.586, 10.166, 16.346], [4.005, 6.637, 13.728], [4.497, 8.061, 18.45], [1.827, 9.218, 17.106], [1.851, 8.802, 14.932], [8.23, 4.143, 22.042], [4.902, 5.9, 18.585], [6.762, 0.768, 20.63], [2.138, 6.51, 19.321], [8.45, 6.941, 17.64], [6.992, 2.582, 22.524], [9.623, 5.875, 22.054], [4.148, 0.77, 20.68], [4.349, 5.857, 22.565], [8.165, 9.037, 13.335], [3.024, 0.966, 22.327], [5.489, 2.122, 18.854], [6.504, 5.556, 11.825], [10.137, 8.857, 13.602], [5.909, 3.695, 12.036], [10.455, 10.168, 15.915], [8.509, 1.734, 10.092], [10.455, 6.244, 13.975], [4.516, 3.996, 13.477], [4.817, 2.539, 15.188], [3.58, 1.158, 18.32], [8.683, 10.144, 11.75], [6.611, 2.883, 16.081], [1.021, 6.353, 18.068], [4.67, 1.063, 16.649], [0.581, 7.461, 16.988], [1.888, 7.153, 13.71], [2.052, 2.633, 12.534], [5.479, 7.439, 12.433], [8.897, 6.738, 19.143], [5.018, 9.67, 15.311]]}, "structure_after_r2SCAN": {"cell_angstrom": [10.5, 10.5, 28.0], "elements": "O O O Si O O O Si Si Si O O O O Si O O O O O O O O O O Si Si O O O Si Si O Si O O Si O O O Si Si Si O Si O O Si O O O O O O O O Si O Si O O Si Si O Si O Si Si O Si O O O Hf O O Hf O O Hf O O O Hf O O Hf Hf Hf O O Hf Hf O O O Hf Hf O O O O O O O Hf O Hf Hf Hf O O O O O O O Hf O O Hf O O Hf O Hf O O O Hf Hf O Hf O O O O O O O O Hf Hf O O O Sc O O O O Sc Sc O O Be O O Sc O Sc Be Sc", "tags": "1001110110101101100000101001101011100010000010100111001000101100001101112212211111121222211122112122221221111212122211112211211111112121122221211111111111111111111", "positions_angstrom": [[5.506, 0.853, 14.066], [8.244, 7.063, 5.066], [1.873, 1.411, 6.885], [1.756, 1.772, 13.865], [1.248, 4.862, 11.944], [2.514, 6.575, 10.064], [1.326, 9.439, 7.154], [10.303, 5.106, 12.676], [9.81, 2.62, 9.504], [7.905, 9.722, 8.361], [8.126, 0.313, 14.087], [9.821, 8.393, 6.344], [4.974, 4.605, 15.674], [9.664, 3.806, 13.313], [4.308, 3.884, 6.274], [2.98, 2.119, 14.902], [5.562, 3.35, 10.114], [9.495, 9.501, 8.691], [7.973, 9.884, 5.151], [5.726, 4.216, 5.551], [7.394, 2.097, 5.418], [3.8, 10.243, 7.379], [6.361, 7.09, 16.887], [7.485, 3.846, 7.468], [7.688, 5.996, 9.427], [7.238, 3.66, 5.855], [0.405, 1.994, 6.634], [0.614, 2.712, 10.43], [10.399, 4.284, 16.331], [1.698, 5.361, 7.621], [7.889, 6.182, 11.042], [2.68, 9.256, 8.002], [3.017, 3.818, 10.285], [2.993, 8.067, 10.671], [0.537, 2.278, 14.87], [7.784, 0.582, 7.481], [1.443, 4.853, 6.091], [3.001, 4.612, 5.58], [1.59, 0.222, 13.559], [8.394, 4.509, 5.076], [8.338, 4.94, 8.326], [3.43, 1.327, 7.275], [1.965, 6.646, 8.56], [0.536, 7.417, 8.617], [7.866, 0.462, 10.815], [4.382, 4.26, 7.878], [9.274, 4.12, 9.343], [0.031, 8.687, 7.747], [7.431, 8.528, 7.323], [2.543, 9.326, 9.664], [4.58, 8.039, 10.934], [6.715, 1.158, 11.785], [0.649, 3.451, 5.998], [0.347, 5.81, 5.287], [7.104, 10.038, 9.707], [4.195, 2.248, 6.187], [9.213, 5.822, 5.602], [9.158, 5.789, 7.229], [4.132, 4.872, 14.282], [9.852, 1.128, 5.754], [2.546, 4.757, 14.662], [0.901, 9.49, 14.33], [8.248, 0.815, 5.927], [3.086, 7.684, 7.942], [8.273, 8.459, 5.908], [10.147, 2.132, 8.03], [1.776, 3.47, 11.24], [4.223, 3.37, 9.259], [3.798, 1.894, 8.747], [6.959, 1.175, 13.423], [2.252, 8.062, 12.102], [7.638, 7.644, 11.72], [9.923, 0.529, 20.554], [6.0, 9.366, 21.255], [7.88, 4.2, 18.032], [4.726, 2.223, 22.452], [6.199, 5.686, 20.942], [4.106, 8.297, 16.44], [10.208, 7.43, 20.092], [3.606, 4.444, 18.713], [9.11, 2.009, 16.884], [10.647, 5.371, 18.874], [0.735, 2.193, 18.49], [3.619, 7.249, 22.199], [6.257, 8.627, 13.727], [1.831, 3.899, 20.759], [6.093, 2.153, 20.912], [8.553, 0.486, 22.09], [1.162, 5.896, 20.742], [7.331, 2.754, 13.579], [8.671, -0.243, 17.959], [10.557, 0.535, 17.45], [3.379, 3.902, 22.062], [4.18, 9.204, 22.647], [9.698, 3.293, 20.285], [8.009, 6.339, 19.923], [0.761, 2.097, 21.019], [7.097, 1.121, 17.332], [6.798, 7.635, 21.744], [7.648, 5.474, 22.44], [4.585, 3.806, 20.416], [7.114, 3.872, 20.535], [2.262, 4.932, 17.271], [9.513, 9.008, 22.052], [1.925, 7.844, 21.289], [8.869, 3.194, 15.039], [8.658, 7.968, 15.342], [9.851, 6.445, 15.817], [9.719, 3.632, 18.279], [8.774, 7.108, 21.614], [0.693, 9.429, 18.533], [9.922, 2.156, 22.572], [8.178, 5.106, 15.384], [2.248, 2.232, 22.624], [2.35, 5.658, 22.503], [1.903, 0.24, 21.084], [3.466, 9.174, 18.622], [7.834, 8.481, 17.31], [9.35, 5.751, 11.558], [3.457, 2.79, 17.561], [0.51, 9.336, 20.491], [4.653, 7.276, 20.541], [2.212, 0.41, 17.072], [6.67, 5.098, 16.788], [6.937, 10.043, 22.83], [1.889, 3.394, 16.15], [6.37, 8.755, 18.953], [6.874, 9.853, 16.249], [4.218, 6.324, 13.56], [4.845, 7.686, 18.333], [2.176, 8.88, 16.983], [2.108, 8.482, 14.804], [8.685, 3.8, 21.937], [5.249, 5.508, 18.466], [7.216, 0.425, 20.526], [2.581, 6.19, 19.214], [8.987, 6.847, 17.611], [7.447, 2.239, 22.42], [10.078, 5.532, 21.95], [4.603, 0.427, 20.576], [4.804, 5.514, 22.461], [8.365, 8.914, 13.322], [3.478, 0.623, 22.223], [5.912, 1.77, 18.767], [6.662, 5.405, 11.819], [10.338, 8.742, 13.442], [6.124, 3.494, 11.944], [10.792, 9.875, 15.801], [8.668, 1.703, 10.164], [10.684, 6.141, 13.897], [4.709, 3.68, 13.351], [4.972, 2.35, 15.321], [3.932, 0.778, 18.254], [8.766, 10.047, 11.722], [6.86, 2.728, 16.073], [1.427, 6.025, 17.978], [4.988, 0.752, 16.591], [1.023, 7.116, 16.897], [2.157, 6.854, 13.55], [2.101, 2.496, 12.482], [5.64, 7.318, 12.348], [9.364, 6.473, 19.063], [5.25, 9.536, 15.228]]}, "run_times": ["melt and quench of 2 cells with the learned potential PET-MAD, 64 runs (163 atoms): 2,626 to 5,977 s each on 4 vCPUs (AMD EPYC, Intel Xeon).", "r²SCAN relaxation, 128 runs (163 atoms): 97 to 1,027 s each on 16 vCPUs (AMD EPYC, Intel Xeon).", "HSE06 single point, 4 runs (163 atoms): 608 to 987 s each on 16 vCPUs (AMD EPYC, Intel Xeon)."]}